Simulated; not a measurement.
{"formula": "Ca2OsO6", "space_group": "P4_2/mnm", "property": "spin–orbit splittings at the band edges", "method": {"name": "r²SCAN with spin–orbit coupling", "program": "dft", "known_error": "In our tests on 11 semiconductors with no atom heavier than tellurium, r²SCAN's split-off energies were typically 5% under the measured ones (in Carrier and Wei, arXiv:cond-mat/0403409), while its gaps are usually too narrow, and its spin splittings have had only one test against measurement (Sakano et al., arXiv:1205.3005)."}, "notes": ["The bands, and so the gap, were made self-consistent with spin–orbit coupling, with no atom moved.", "The crystal has an inversion, which with time reversal keeps every level twofold, so no band's spins are split.", "The remaining notes are on the crystal's structure and ground state.", "The gap in r²SCAN is typically 20 to 30% too narrow, by our tests."], "structure": {"cell": {"a": 5, "c": 9.883}, "sites": [["Ca", "4e", 0, 0, 0.3319], ["Os", "2a", 0, 0, 0], ["O", "4f", 0.2605, 0.2605, 0], ["O", "8j", 0.3194, 0.3194, 0.3649]], "relaxed_in": "r²SCAN", "starting_structure": "a calculated one from the Open Quantum Materials Database"}, "values": {"r²SCAN_gap_without_the_coupling_eV": 1.17, "r²SCAN_gap_with_the_coupling_eV": 1.09, "valence_top_at": "Γ", "conduction_bottom_at": "Γ", "valence_spin_splitting_meV": 0, "valence_spin_splitting_coefficient_α_eV_Å": 0, "conduction_spin_splitting_meV": 0, "conduction_spin_splitting_coefficient_α_eV_Å": 0}, "ground_state": {"method": "r²SCAN", "program": "dft", "energy_above_hull_meV_per_atom": 0, "magnetic_order": "none"}, "notes_on_the_results": {"notes": ["Without the coupling, neither edge is a threefold level that lies clear of the other bands, so no split-off energy is given."]}, "run_times": {"this_property": ["r²SCAN+SOC single point with band energies (18 atoms, 75 k-points, with a search for the band edges over many further k-points): 12 s on 16 vCPUs (AMD EPYC)."]}}